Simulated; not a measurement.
{"property": "core-level binding energies and their shifts (XPS)", "surface": "Si(100)-(2×1), with one H on each dimer atom", "species": "What this step leaves on the surface.", "step": "Ligand exchange on a hydrogen-ended face, on Si(100)-(2×1), with one H on each dimer atom: MoO₂Cl₂ binds at Si–H and loses Cl as HCl", "equation": "Si–H* + MoO₂Cl₂ → Si–MoO₂Cl* + HCl", "notation": "A star marks what is bound to the surface.", "molecules": ["MoO₂Cl₂, dichlorodioxomolybdenum", "HCl, hydrogen chloride"], "structure_from": "r²SCAN+rVV10 in our DFT code relaxed it, after a search with a learned potential. In that functional the step's energy is +0.67 eV, where a negative one is downhill. That doesn't show that the step occurs, and the product may have lower forms.", "series": ["Core levels after a step on several surfaces: MoO₂Cl₂ binds at X–H and loses Cl as HCl, changing the surface", "Core levels after a step on Si(100)-(2×1), with one H on each dimer atom: a precursor of Mo binds at Si–H and loses Cl as HCl, changing the rest of the precursor"], "slab": "The slab was cut from the bulk crystal, with 7 atomic layers and an H-capped back. The lowest 2 layers and their H are held. Here its cell has 56 Si, 23 H, Mo, 2 O and Cl in all, on 1.18 nm², which makes 0.85 of the added species per nm². This is the flat monohydride, whereas a wafer that was last cleaned in HF is rougher and richer in H.", "definition": "A binding energy is the energy that takes one electron out of that atom's core shell, with the other electrons relaxed and the nuclei held, as in the main line of an X-ray photoelectron spectrum (XPS). It counts from the clean face's vacuum level, with the substrate's own lines held where they are on the clean face, as spectra are aligned in practice. A measured spectrum counts from the sample's Fermi level, and so lies several eV lower, so it's the distances between the lines here, the substrate's included, that compare with one. A shift is this line less the other, so that a positive one is a higher binding energy. Its initial-state part is the change in the depth of the shell's Kohn–Sham level without a hole, and its final-state part is the rest, which is negative where the hole is better screened. Satellites, multiplets and vibrations are left out.", "method": "Plane-wave PAW DFT in VASP 6.6.1, in r²SCAN, HSE06 and PBEsol, all on that one structure, with a cutoff of 450 eV, real-space projectors, Gaussian smearing of 0.05 eV, a shifted 2×2 mesh, and the Coulomb kernel cut off across the vacuum. The PAW files are Si_GW, H, Mo_sv, O and Cl_GW. Each energy is the difference of two self-consistent total energies, with and without the hole (ΔSCF). The hole is spherical and has no spin, and the rest of the core is frozen. The runs have no spin. The electron leaves the slab. Our own classical correction turns the thin slab, with a hole in every cell, into a thick solid with one hole. It treats the hole as a charge in a layered dielectric (after Komsa and Pasquarello, Phys. Rev. Lett. 110, 095505, 2013), whose permittivity is the slab's own answer to a field in r²SCAN. With a hole the bands' fillings are held, with few or no empty bands, so VASP's warnings of too few bands and of their order are expected. The energy is minimised until a step gains under 3 meV, or for at most 16 steps (twice, if those still gain over 30), in PBEsol from the ground state's orbitals, and then in each other functional from the last one's. That aims at the state which grows out of the ground state, though where the hole pulls an empty level down, electrons can drift into it. HSE06 took one point of that mesh, plus r²SCAN's change from there to the whole mesh. Charges are Bader's, from critic2, and count the hole's own. They're only a rough guide to a shift, since a hole makes its atom's basin swell, and the border between two atoms of one element moves easily. So a species' gain of Bader electrons overstates what the hole draws from the slab, most of all where its atom is bonded to the surface. A bond here is a distance within about 0.4 Å of the sum of two covalent radii.", "scale": "", "known_errors": "Our lab check was on bare and ended faces of Si, Ge, diamond and SiC, small organic molecules on Si and Ge, and bare III–V faces. r²SCAN missed 31 measured shifts between two lines of one element in one sample by 0.12 eV on average, or 25% of their mean size (HSE06 by 0.12 eV and PBEsol by 0.14 eV), and by 0.6 at most, and had the right sign in 24 of the 25 of 0.2 eV or more. It missed 6 distances between lines of unlike elements by 0.17 eV on average, or 0.06% (HSE06 by 0.16 eV and PBEsol by 0.24 eV), and by 0.3 at most. In a change of those from one species or surface to another it missed by 0.23 eV, or 25% of the changes' mean size. That met our own marks. It had no case like this one, with such a species on this sort of substrate, so these values' errors may be larger. A transition metal's own line in a compound is less sure: r²SCAN missed 6 measured shifts of Ti, Cr, Fe and Co between gases by 0.45 eV on average, or 18% (HSE06 by 0.30 eV). The scale of Mo is set in a metallic crystal, and carries over to other materials less well. On such scales r²SCAN's binding energies of gases were off from measurements by -0.1 to +0.1 eV for Sn, -1.2 to -0.3 eV for Ti, -1.1 to -0.3 eV for Cr, +0.3 to +0.4 eV for Fe and +0.2 to +0.9 eV for Co (at most 0.3%), and no other element was tested. A distance between such a line and another element's has that error too, and shifts between like compounds should be surer. On the molecules by which we chose the PAW files, r²SCAN's shifts differed on average from those of all-electron PySCF, whose whole core relaxes, by 0.17 eV for Mo (3%; 4 molecules; 0.04 eV in the final-state part alone), 0.09 eV for Cl (3%; 7 molecules; 0.03 eV in the final-state part alone), 0.03 eV for O (2%; 8 molecules; 0.05 eV in the final-state part alone) and 0.18 eV for Si (7%; 6 molecules; 0.11 eV in the final-state part alone). In tests on a few insulators and semiconductors, a line moved by 0.03 eV on average and 0.16 at most with the holes twice as far apart, at the same coverage (21 holes, in PBEsol); by 0.03 eV on average and 0.10 at most with a thicker slab (9 holes, in PBEsol); by 0.01 eV on average and 0.08 at most with a finer k-mesh (15 holes, in PBEsol); by 0.03 eV on average and 0.13 at most with a cutoff of 600 eV and exact projectors (9 holes, in r²SCAN). No shift of a surface species from a free molecule was checked against measurements, and such a one also has the error of the face's vacuum level. The lines are for this coverage, and include the field of the species in the other cells. In three PBEsol tests outside metals, a quarter of the coverage moved a line by 0.14 to 0.37 eV, or 14 to 27% of the species' change to the vacuum level. A line also depends on its structure: bonds 0.02 Å shorter moved one molecule's Hf 4f by 0.22 eV.", "substrate": {"about": "Its own lines are of a hole on one atom near the clean slab's middle, which is only 4 Å under its outermost atoms, moved by their initial-state shifts to the mean of that element's atoms there.", "binding_energy_eV": {"Si 2p3/2": {"r²SCAN": 103.85, "HSE06": 103.91, "PBEsol": 103.99}}, "standard_deviation_of_those_atoms'_levels_in_r²SCAN_eV": {"Si": 0.17}, "electronic_permittivity_in_the_slab's_middle_in_r²SCAN": 11.4, "change_of_the_vacuum_level_from_the_clean_face's_in_r²SCAN_eV": 0.41}, "lines": [{"line": "Mo 3d5/2", "atom": "Mo1", "which_is": "Mo in ClMoO2, bonded to 2 O and Cl, and to Si of the surface", "atoms_like_it_with_itself": 1, "bond_lengths_ang": {"O": [1.68, 1.69], "Cl": [2.26], "surface Si": [2.55]}, "height_over_the_clean_face's_outermost_heavy_atom_ang": 2.1, "doubt": "Its energy was slow to settle, probably as electrons drifted into a level that the hole pulls down. So every functional's value may include some or all of that transfer, and a measured line may be split, or lie higher. The functionals differ by over 1 eV, which is far more than usual.", "binding_energy_eV": {"r²SCAN": 235.35, "HSE06": 236.01, "PBEsol": 235.01}, "shifts": [{"from": "free MoO2Cl2's Mo bonded to 2 O and 2 Cl", "eV": {"r²SCAN": -4.26, "HSE06": -4.26, "PBEsol": -4.13}, "initial-state_part_in_r²SCAN_eV": -1.27, "final-state_part_in_r²SCAN_eV": -2.99}], "in_r²SCAN": {"bader_charge_without_and_with_the_hole_e": [2.0, 1.58], "species'_gain_of_bader_electrons_with_the_hole": 0.87, "correction_for_the_hole's_images_already_included_eV": 2.41}}, {"line": "Cl 2p3/2", "atom": "Cl2", "which_is": "Cl in ClMoO2, bonded to Mo", "atoms_like_it_with_itself": 1, "bond_lengths_ang": {"Mo": [2.26]}, "height_over_the_clean_face's_outermost_heavy_atom_ang": 2.8, "doubt": "Its energy was slow to settle, probably as electrons drifted into a level that the hole pulls down. So every functional's value may include some or all of that transfer, and a measured line may be split, or lie higher. ", "binding_energy_eV": {"r²SCAN": 203.99, "HSE06": 204.07, "PBEsol": 203.97}, "shifts": [{"from": "free MoO2Cl2's Cl bonded to Mo", "eV": {"r²SCAN": -2.55, "HSE06": -2.52, "PBEsol": -2.6}, "initial-state_part_in_r²SCAN_eV": -0.62, "final-state_part_in_r²SCAN_eV": -1.93}], "in_r²SCAN": {"bader_charge_without_and_with_the_hole_e": [-0.51, 0.09], "species'_gain_of_bader_electrons_with_the_hole": 0.44, "correction_for_the_hole's_images_already_included_eV": 2.76}}, {"line": "O 1s", "atom": "O3", "which_is": "O in ClMoO2, bonded to Mo", "atoms_like_it_with_itself": 2, "bond_lengths_ang": {"Mo": [1.69]}, "height_over_the_clean_face's_outermost_heavy_atom_ang": 1.6, "doubt": "Its energy was slow to settle, probably as electrons drifted into a level that the hole pulls down. So every functional's value may include some or all of that transfer, and a measured line may be split, or lie higher. ", "binding_energy_eV": {"r²SCAN": 535.17, "HSE06": 535.22, "PBEsol": 535.25}, "shifts": [{"from": "free MoO2Cl2's O bonded to Mo", "eV": {"r²SCAN": -3.23, "HSE06": -3.22, "PBEsol": -3.21}, "initial-state_part_in_r²SCAN_eV": -0.81, "final-state_part_in_r²SCAN_eV": -2.42}], "in_r²SCAN": {"bader_charge_without_and_with_the_hole_e": [-0.82, -0.58], "species'_gain_of_bader_electrons_with_the_hole": 0.61, "correction_for_the_hole's_images_already_included_eV": 2.54}}, {"line": "Si 2p3/2", "atom": "Si4", "which_is": "surface Si bonded to 3 Si, and to Mo of the species", "atoms_like_it_with_itself": 1, "bond_lengths_ang": {"Si": [2.36, 2.37, 2.41], "species Mo": [2.55]}, "height_over_the_clean_face's_outermost_heavy_atom_ang": -0.1, "binding_energy_eV": {"r²SCAN": 103.92, "HSE06": 104.05, "PBEsol": 104.06}, "shifts": [{"from": "the substrate's own line", "eV": {"r²SCAN": 0.07, "HSE06": 0.13, "PBEsol": 0.07}, "initial-state_part_in_r²SCAN_eV": 0.01, "final-state_part_in_r²SCAN_eV": 0.06}], "in_r²SCAN": {"bader_charge_without_and_with_the_hole_e": [-0.19, -1.3], "correction_for_the_hole's_images_already_included_eV": 2.45}}], "agreement_of_the_functionals": {"shifts_whose_sign_they_agree_on": 3, "shifts_whose_sign_they_disagree_on": 0, "other_shifts_within_0.1_eV_of_zero_in_one_or_more": 1, "their_mean_span": "0.07 eV, or 3% of the shifts' mean size"}, "clean_face's_top_atoms'_binding_energies_in_r²SCAN_eV": ["Si bonded to H and 3 Si, 0.0 Å deep: 104.12", "Si bonded to 4 Si, 1.2 Å deep: 103.87"], "structure": {"about": "In Å, with z along the outward normal. The atoms with lines are numbered, and the rest of the species and the slab's nearest atoms follow.", "cell_ang": [[10.872, 0.0, 0.0], [0.0, 10.872, 0.0], [0.0, 0.0, 23.0]], "atoms": ["Mo1 0.00 0.00 0.00", "Cl2 -2.01 -0.77 0.69", "O3 -0.03 1.63 -0.46", "Si4 0.76 -1.13 -2.15", "O 1.26 -0.25 1.08", "Si 1.69 0.66 -3.38", "Si -1.07 -2.06 -3.33", "Si 2.45 -2.84 -2.10", "H -2.69 2.25 -0.68", "H -2.38 -3.47 -0.72", "H 3.04 1.96 -0.72", "H 2.81 -3.19 -0.70", "H 0.10 4.96 -0.69", "Si 0.23 -3.34 -4.81", "Si 2.97 -0.63 -4.84", "Si -3.02 2.61 -2.09"]}, "run_times": ["the ground state of a slab in VASP, in PBEsol and then r²SCAN, with its answer to a field (83 atoms): 388 s on 16 vCPUs (AMD EPYC).", "the ground state of a slab in VASP, in PBEsol and then r²SCAN and then HSE06 (83 atoms): 598 s on 16 vCPUs (AMD EPYC).", "a core hole of a slab in VASP, in PBEsol and then r²SCAN, 4 runs (83 atoms): 256 to 338 s each on 16 vCPUs (AMD EPYC).", "a core hole of a slab in VASP, in PBEsol and then r²SCAN and then HSE06, 4 runs (83 atoms): 411 to 743 s each on 16 vCPUs (AMD EPYC)."]}